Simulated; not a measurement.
{"formula": "Fe2Sb", "space_group": "P4/nmm", "property": "magnetocrystalline anisotropy and orbital moments", "method": {"name": "r²SCAN with spin–orbit coupling, in the projected form, by second variation, summed by tetrahedra", "program": "dft", "known_error": "On 20 ferromagnetic metals in our tests, given their measured structures and orders, it had the measured easy direction for 16 and the anisotropy constant within a factor of two for 10, but another order can reverse its sign. r²SCAN has no unique form for spins that can tilt. On 60 random magnets with small cells, in the DFT code but with smearing, older PAW data and coarser k-meshes, the spin–orbit part in its multicollinear form, which we trust less, differed from the projected form's by a median of 21%, and had the other sign for 6. In the projected form, second variation came within 10% of self-consistent runs for 56 of the 58 of those that had both."}, "notes": ["In the calculated order, spins are parallel out to 4.06 Å, and opposed in all of the Fe2–Fe2 pairs at 4.24 Å and in none of the Fe1–Fe2 pairs at 4.73 Å. An element's sites are numbered as they come in the structure. The real crystal's pattern can be another.", "The anisotropy is for 0 K, and includes the dipolar energy. We haven't tested the orbital moments against measurements.", "The remaining notes are on the crystal's structure and ground state.", "r²SCAN puts the magnetic metals Cr, Fe and Co too low in energy beside many of their compounds, so one that has been made can seem unstable, most of all where that element is among its competing phases.", "r²SCAN can give a metal moments that are too large, or that the real one lacks, and can choose the wrong order."], "structure": {"origin_choice": 2, "cell": {"a": 4.025, "c": 6.038}, "sites": [["Fe", "2a", 0.75, 0.25, 0], ["Fe", "2c", 0.25, 0.25, 0.2398], ["Sb", "2c", 0.25, 0.25, 0.7025]], "relaxed_in": "r²SCAN", "starting_structure": "a guess, made by putting other elements into a known structure and scaling its cell"}, "values": {"anisotropy_constant_MJ_per_m3": -1.93, "anisotropy_energy_meV_per_magnetic_atom": -0.29, "easy_plane_at_right_angles_to": "c", "direction_is_clear_of_the_k_point_error": true, "orbital_moments_μB": {"spins along c": {"Fe1": 0.065, "Fe2": 0.072, "Sb": 0.004}, "spins along a": {"Fe1": 0.072, "Fe2": 0.066, "Sb": 0.005}}}, "ground_state": {"method": "r²SCAN", "program": "dft", "energy_above_hull_meV_per_atom": 42, "magnetic_order": "antiferromagnetic"}, "notes_on_the_results": {"notes": ["Spin–orbit coupling is added to the collinear state by second variation. In r²SCAN the spin moments within atomic spheres are Fe1 ±2.66, Fe2 ±2.86 μB.", "The spins lie in the plane at right angles to c. Along c they cost 0.294 meV per magnetic atom more, so K = −1.93 MJ/m³, to within about 0.04 from the k-points and how they are summed.", "In meV per magnetic atom, the energy along a less that along c is made of −0.182 from spin–orbit coupling in second variation with smearing, +0.012 from removing the smearing and −0.123 from the dipolar fields between the atoms (without a sample's shape). Half the change in each element's spin–orbit energy is Fe +0.060, Sb −0.235. That splits what two elements cause together equally between them, and would add up to the first part if second order were exact.", "Orbital moments are means over a site's atoms, projected on orthogonalised (Löwdin) atomic orbitals, in second variation, and positive where parallel to the atom's spin.", "The dipolar part is summed over the spin density of the run without spin–orbit coupling. It leaves out each atom's field on itself, taking an atom to be all the points that lie nearest to it.", "In its projected form, r²SCAN sees the spin density only along the direction that is being tested, so a tilt of the spins away from that direction has no exchange field.", "The finest k-mesh has 6,561 points. The directions' energies are summed on it by tetrahedra, which have no smearing but converge more slowly with the k-mesh. The density, the spin and orbital moments and the elements' shares have a Gaussian smearing of 0.1 eV. The PAW data and the cutoff, of 561 eV, are the defaults of the DFT code."]}, "run_times": {"this_property": ["r²SCAN single point (12 atoms, 243 k-points, spin-polarised): 35 s on 4 vCPUs (Intel Xeon).", "NumPy and SciPy, dipolar sum over the spin density: 10 s on 4 vCPUs (Intel Xeon).", "r²SCAN single point with force-theorem magnetic anisotropy, continued from the converged state, 2 runs (12 atoms, 243 k-points, spin-polarised): 5.5 min (1,944-point k-mesh for the non-self-consistent bands) and 9.4 min (6,561-point k-mesh for the non-self-consistent bands) on 4 vCPUs (Intel Xeon).", "Together these used 62 vCPU-minutes."]}}